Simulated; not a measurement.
{"formula": "Ga5P3Te2S", "space_group": "Pmm2", "property": "band gap", "method": {"name": "HSE06, without phonons or spin–orbit coupling, but for the values that name the coupling", "program": "dft", "known_error": "In our tests on 150 semiconductors to which it gave 1 to 4 eV, HSE06 missed the measured gap by 0.3 eV on average, and was up to about 1 eV too narrow in ionic ones."}, "notes": ["The change that spin–orbit coupling makes to the gap is from HSE06 made self-consistent with it.", "In our tests on 16 gaps under 4 eV, HSE06 with the coupling was 0.2 eV narrower than measured on average, and it can be 1 eV narrower in an ionic crystal.", "Coordinates of k are in the reciprocal axes of the conventional cell."], "values": {"band_gap_eV": 1.66, "gap_type": "indirect", "valence_top_at": "zone-boundary point k = (0, 0.5, 0)", "conduction_bottom_at": "zone-boundary point k = (0.5, 0, 0.5)", "least_direct_gap_eV": 1.79, "least_direct_gap_at": "Γ", "band_gap_with_spin_orbit_eV": 1.54, "least_direct_gap_with_spin_orbit_eV": 1.66}, "structure": {"cell": {"a": 3.966, "b": 11.694, "c": 5.599}, "sites": [["Ga", "1a", 0, 0, 0], ["Ga", "2g", 0, 0.3396, 0.0405], ["Ga", "2h", 0.5, 0.1565, 0.4978], ["P", "1c", 0.5, 0, 0.7597], ["P", "2g", 0, 0.1634, 0.2579], ["Te", "2h", 0.5, 0.3485, 0.7338], ["S", "1b", 0, 0.5, 0.2634]], "relaxed_in": "r²SCAN", "starting_structure": "a calculated one, made by putting other elements into a structure from the Materials Project or the Crystallography Open Database and relaxing it with the learned potential PET-OMat"}, "ground_state": {"method": "r²SCAN", "program": "dft", "energy_above_hull_meV_per_atom": 46, "band_gap_eV": 1.17, "band_gap_with_spin_orbit_eV": 1.09, "magnetic_order": "none"}, "run_times": {"this_property": ["HSE06 single point with band energies, 2 runs (11 atoms): 14 s (18 k-points, bands at 2 k-points) and 53 s (64 k-points, bands at 3 k-points) on 16 vCPUs (AMD EPYC).", "HSE06+SOC single point with band energies (11 atoms, 18 k-points, bands at 2 k-points): 1.9 min on 16 vCPUs (AMD EPYC).", "Together these used 48 vCPU-minutes."]}}